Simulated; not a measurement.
{"material": "amorphous SiO₂/largely crystalline HfO₂ with an oxide layer of 75% Rb and 25% Mg", "family": "dipole layers between amorphous silica and largely crystalline hafnia", "design": {"dopant": "Rb", "codopant": "Mg", "share": 25}, "added_cations_1e14_per_cm2": {"Mg": 1.81, "Rb": 5.44}, "method": "Learned potentials made this structure. NEP89 quenched the two films, and PET-MAD relaxed them, and then, with every mass set to 25 u, melted the middle of the stack at 5000 K, held it at 3200 K for 4.5 ps, cooled it to 1400 K in 9 ps and then to 100 K, and relaxed it. r²SCAN at 500 eV (PAW, Γ point, dipole correction) then relaxed it for up to 12 steps, towards 0.12 eV/Å. Atoms tagged 0 stayed where the potentials put them, and those tagged 2 moved as one body. The undoped stacks' and crystalline oxides' values were calculated beforehand in the DFT code, with the same PAW files. A threshold shift is the vacuum step of a blank, which is the same stack with a layer of HfO₂, less this stack's.", "check_against_measurements": "This method missed its check: for six elements, differences between mean shifts were 0.32 V off, where 0.25 was allowed and predicting no change gives 0.44. That supports a large change's direction, and not its size. The other quantities are unchecked. No measured shift was compared for Rb.", "limits": "There is no silicon channel, gate metal or fixed charge, and the layer was put at the interface by hand. The potentials have no explicit long-range electrostatics. PET-MAD's energies favour large dipoles more than r²SCAN's do, so it probably exaggerates differences between layers. The slab's free faces can set its gap. The melt's height is fixed by an assumed volume for each oxide, which the added thickness mostly repeats.", "note": "This is one small glass. Its step scatters from glass to glass by 0.6 to 1.2 V, depending on the layer, so only the mean of many is a prediction. A state's shares are as the DFT code divides it among the atoms, and another division would give other shares.", "zero_of_the_shifts": "The blank only adds HfO₂ to HfO₂, which should shift nothing, yet its vacuum step lies 0.26 ± 0.05 V from that of the stack with no layer, for an unknown cause. So the zero of these shifts is unsure by about that much, and those from the blank were mostly more negative than the measured ones.", "threshold_shift_of_all_cells_V": {"mean": -1.719, "standard_error": 0.12, "cells": 122, "mean_from_the_stack_with_no_layer": -1.463}, "r2SCAN": {"vacuum_step_hafnia_less_silica_eV": 1.707, "slab_gap_eV": 2.604, "highest_filled_state_shares": {"Si": 0.0, "O": 0.95, "Hf": 0.05, "Mg": 0.0, "Rb": 0.0}, "lowest_empty_state_shares": {"Si": 0.28, "O": 0.69, "Hf": 0.0, "Mg": 0.0, "Rb": 0.03}, "threshold_shift_V": -3.125, "largest_force_left_eV_per_angstrom": 0.036, "dopants": {"Mg": {"effective_coordination_number": 3.86, "oxygen_bond_angstrom": 2.002, "share_of_its_oxygens_on_Si": 0.57, "share_of_its_oxygens_on_Hf": 0.43}, "Rb": {"effective_coordination_number": 5.76, "oxygen_bond_angstrom": 2.879, "share_of_its_oxygens_on_Si": 0.6, "share_of_its_oxygens_on_Hf": 0.5}}, "Si_O_Si_bridges": 44, "oxygens_on_one_Si": 8, "O_O_bonds": 0}, "structure_from_the_learned_potentials": {"cell_angstrom": [10.5, 10.5, 29.0], "elements": "Si O O Si Si Si Si O O Si Si O Si O O O O O O Si O O Si O O O O Si O Si O Si O O O O O O Si O O O Si O Si O Si Si O Si O Si Si O O Si O O O O O O O Si O Si O O O O O O O O O Hf Hf Hf O O O Hf O Hf O Hf O Hf Hf Hf O O O Hf O O Hf Hf O O Hf Hf O O O Hf O O Hf O O Hf O O O O O Hf Hf O O Hf O O Hf O O Hf Hf O O O O O O O O O O O Hf O O O Mg Rb Rb Rb O Mg O Rb O Rb Rb O O", "tags": "0001100000110101011101100110010111110111010011111000110111100100101010101212122222122221221121121121212111221112112121221122122221112112112111221111111111111", "positions_angstrom": [[0.76, 0.581, 5.887], [4.452, 4.374, 8.053], [8.65, 3.185, 6.776], [5.059, 4.36, 11.87], [9.616, 5.573, 10.1], [4.683, 7.5, 6.586], [5.706, 1.906, 5.979], [0.191, 9.733, 6.593], [2.17, 0.05, 5.234], [8.631, 1.666, 6.187], [5.812, 8.371, 9.858], [4.428, 7.583, 10.274], [9.533, 9.768, 7.736], [8.57, 6.844, 12.782], [4.379, 6.017, 5.973], [0.022, 5.594, 11.48], [1.183, 1.844, 6.812], [5.317, 8.467, 13.746], [8.107, 5.45, 10.627], [7.177, 2.931, 13.338], [5.341, 3.475, 5.714], [5.638, 9.806, 9.024], [5.168, 7.553, 15.2], [3.704, 10.429, 7.489], [3.813, 7.754, 7.942], [3.263, 1.9, 12.418], [10.05, 6.96, 9.356], [9.352, 4.511, 7.379], [2.787, 3.875, 6.076], [10.227, 6.884, 12.56], [4.206, 8.718, 5.596], [7.626, 5.633, 12.177], [10.168, 9.661, 9.266], [5.995, 5.705, 11.997], [8.18, 1.736, 13.108], [6.069, 3.095, 12.012], [7.197, 1.58, 5.436], [3.743, 9.748, 11.795], [3.28, 4.375, 9.18], [5.646, 6.026, 15.19], [8.646, 0.603, 7.429], [4.104, 4.133, 10.546], [1.56, 3.396, 7.023], [2.054, 3.38, 8.568], [3.132, 7.359, 9.337], [0.546, 6.888, 13.916], [0.275, 8.296, 9.997], [3.027, 3.128, 13.543], [1.861, 8.288, 9.677], [7.62, 7.162, 7.735], [9.89, 1.242, 5.193], [4.726, 0.668, 8.519], [4.176, 0.847, 11.617], [4.0, 4.384, 13.094], [8.622, 8.436, 7.732], [5.255, 9.352, 12.446], [6.892, 7.324, 9.21], [4.243, 1.245, 9.98], [3.517, 7.562, 15.329], [9.582, 4.357, 8.976], [0.354, 4.46, 6.744], [6.339, 8.796, 11.337], [4.675, 0.869, 5.259], [4.265, 4.461, 6.428], [5.591, 0.501, 12.427], [3.661, 10.243, 5.864], [2.581, 5.835, 9.318], [8.454, 5.859, 7.15], [0.001, 8.228, 11.596], [5.608, 1.663, 7.596], [8.054, 4.359, 13.065], [6.298, 7.531, 6.848], [2.373, 5.145, 19.787], [6.47, 1.586, 23.804], [7.517, 8.452, 19.897], [5.031, 1.585, 22.279], [6.094, 8.584, 18.272], [10.287, 5.08, 22.274], [6.144, 10.334, 21.992], [8.914, 5.079, 23.743], [3.618, 6.84, 21.799], [10.282, 1.584, 22.276], [10.01, 3.539, 18.067], [5.029, 8.586, 22.284], [3.616, 10.338, 21.796], [7.617, 10.333, 23.376], [8.876, 3.325, 21.791], [3.466, 6.886, 19.613], [7.62, 6.832, 23.377], [7.62, 3.33, 23.374], [0.895, 8.622, 16.334], [1.975, 3.012, 18.461], [3.658, 8.59, 23.756], [0.904, 5.095, 18.398], [7.552, 5.184, 20.119], [8.87, 6.835, 21.792], [3.565, 10.223, 19.622], [8.65, 10.157, 19.622], [1.218, 8.585, 23.804], [10.102, 5.067, 20.128], [2.367, 6.835, 23.381], [8.724, 3.525, 19.623], [6.153, 3.333, 21.983], [9.611, 1.601, 19.95], [9.932, 10.201, 18.069], [3.642, 3.456, 19.477], [0.903, 3.332, 21.983], [6.475, 5.081, 23.804], [0.499, 1.589, 18.097], [1.164, 5.065, 16.312], [7.415, 6.706, 18.026], [2.369, 3.332, 23.378], [4.645, 3.961, 17.773], [2.141, 6.891, 17.88], [0.896, 6.834, 21.99], [4.836, 8.58, 20.173], [0.894, 10.336, 21.99], [8.694, 6.835, 19.654], [2.365, 10.336, 23.38], [8.91, 8.584, 23.747], [4.884, 6.828, 18.24], [1.702, 6.964, 15.743], [3.66, 1.585, 23.753], [3.625, 3.331, 21.795], [6.17, 5.174, 18.584], [6.145, 6.835, 21.993], [1.223, 5.082, 23.804], [10.281, 8.585, 22.276], [5.036, 5.082, 22.28], [10.168, 6.812, 18.226], [7.286, 3.478, 18.274], [10.052, 8.595, 20.12], [8.866, 10.335, 21.79], [4.867, 5.062, 20.177], [4.398, 1.616, 20.015], [6.47, 8.584, 23.807], [2.289, 8.527, 19.835], [4.512, 9.856, 17.978], [1.217, 1.588, 23.805], [7.217, 10.349, 18.321], [0.827, 8.624, 18.4], [1.886, 0.174, 18.58], [3.663, 5.083, 23.749], [8.91, 1.579, 23.749], [1.471, 3.274, 15.604], [10.41, 2.652, 11.82], [9.017, 10.272, 15.334], [7.721, 0.808, 10.618], [6.026, 8.479, 16.203], [4.966, 4.218, 15.454], [3.472, 2.872, 15.088], [8.542, 5.333, 15.791], [0.638, 1.652, 16.194], [5.869, 1.54, 16.912], [2.975, 10.437, 15.684], [6.415, 3.138, 14.72], [1.485, 3.459, 13.632]]}, "structure_after_r2SCAN": {"cell_angstrom": [10.5, 10.5, 29.0], "elements": "Si O O Si Si Si Si O O Si Si O Si O O O O O O Si O O Si O O O O Si O Si O Si O O O O O O Si O O O Si O Si O Si Si O Si O Si Si O O Si O O O O O O O Si O Si O O O O O O O O O Hf Hf Hf O O O Hf O Hf O Hf O Hf Hf Hf O O O Hf O O Hf Hf O O Hf Hf O O O Hf O O Hf O O Hf O O O O O Hf Hf O O Hf O O Hf O O Hf Hf O O O O O O O O O O O Hf O O O Mg Rb Rb Rb O Mg O Rb O Rb Rb O O", "tags": "0001100000110101011101100110010111110111010011111000110111100100101010101212122222122221221121121121212111221112112121221122122221112112112111221111111111111", "positions_angstrom": [[0.76, 0.581, 5.887], [4.452, 4.374, 8.053], [8.65, 3.185, 6.776], [4.959, 4.359, 11.852], [9.564, 5.576, 10.077], [4.683, 7.5, 6.586], [5.706, 1.906, 5.979], [0.191, 9.733, 6.593], [2.17, 0.05, 5.234], [8.631, 1.666, 6.187], [5.793, 8.394, 9.843], [4.411, 7.598, 10.261], [9.533, 9.768, 7.736], [8.425, 6.86, 12.656], [4.379, 6.017, 5.973], [-0.067, 5.616, 11.453], [1.183, 1.844, 6.812], [5.1, 8.342, 13.553], [8.033, 5.428, 10.535], [7.018, 2.961, 13.321], [5.341, 3.475, 5.714], [5.638, 9.809, 8.973], [4.878, 7.628, 15.097], [3.704, 10.429, 7.489], [3.813, 7.754, 7.942], [3.115, 1.94, 12.338], [10.025, 6.946, 9.305], [9.352, 4.511, 7.379], [2.787, 3.875, 6.076], [10.079, 6.916, 12.488], [4.206, 8.718, 5.596], [7.524, 5.615, 12.083], [10.168, 9.671, 9.244], [5.902, 5.694, 11.909], [7.977, 1.726, 13.136], [5.944, 3.076, 11.964], [7.197, 1.58, 5.436], [3.629, 9.786, 11.647], [3.26, 4.38, 9.165], [5.369, 6.107, 15.187], [8.646, 0.603, 7.429], [4.031, 4.11, 10.525], [1.56, 3.396, 7.023], [2.054, 3.38, 8.568], [3.114, 7.363, 9.332], [0.368, 6.947, 13.829], [0.238, 8.285, 9.959], [2.858, 3.189, 13.461], [1.826, 8.274, 9.648], [7.62, 7.162, 7.735], [9.89, 1.242, 5.193], [4.726, 0.668, 8.519], [4.066, 0.887, 11.592], [3.874, 4.42, 13.036], [8.622, 8.436, 7.732], [5.102, 9.356, 12.372], [6.881, 7.353, 9.201], [4.243, 1.277, 9.951], [3.235, 7.678, 15.156], [9.582, 4.357, 8.976], [0.354, 4.46, 6.744], [6.279, 8.887, 11.302], [4.675, 0.869, 5.259], [4.265, 4.461, 6.428], [5.421, 0.503, 12.475], [3.661, 10.243, 5.864], [2.569, 5.843, 9.272], [8.454, 5.859, 7.15], [-0.108, 8.252, 11.53], [5.608, 1.663, 7.596], [7.95, 4.341, 12.965], [6.298, 7.531, 6.848], [1.947, 5.351, 19.572], [6.008, 1.82, 23.549], [7.089, 8.684, 19.676], [4.569, 1.819, 22.023], [5.686, 8.812, 18.082], [9.825, 5.314, 22.019], [5.682, 10.568, 21.736], [8.452, 5.313, 23.487], [3.156, 7.074, 21.544], [9.82, 1.818, 22.02], [9.595, 3.75, 17.829], [4.567, 8.82, 22.029], [3.154, 10.572, 21.541], [7.155, 10.567, 23.121], [8.414, 3.559, 21.536], [3.052, 7.108, 19.392], [7.158, 7.067, 23.122], [7.158, 3.564, 23.119], [0.559, 8.809, 16.109], [1.57, 3.22, 18.197], [3.196, 8.824, 23.501], [0.487, 5.292, 18.203], [7.113, 5.42, 19.857], [8.408, 7.069, 21.537], [3.137, 10.457, 19.376], [8.239, 10.383, 19.385], [0.756, 8.819, 23.548], [9.652, 5.294, 19.871], [1.905, 7.069, 23.126], [8.283, 3.754, 19.37], [5.691, 3.567, 21.728], [9.172, 1.829, 19.688], [9.533, 10.423, 17.83], [3.22, 3.683, 19.242], [0.441, 3.566, 21.728], [6.013, 5.315, 23.549], [0.071, 1.803, 17.847], [0.842, 5.228, 16.13], [7.014, 6.957, 17.785], [1.907, 3.566, 23.122], [4.228, 4.186, 17.525], [1.752, 7.091, 17.703], [0.434, 7.068, 21.735], [4.405, 8.813, 19.917], [0.432, 10.57, 21.735], [8.278, 7.067, 19.404], [1.903, 10.57, 23.125], [8.448, 8.819, 23.492], [4.464, 7.071, 17.996], [1.426, 7.133, 15.648], [3.198, 1.819, 23.498], [3.163, 3.565, 21.54], [5.754, 5.428, 18.325], [5.683, 7.07, 21.738], [0.761, 5.316, 23.548], [9.819, 8.819, 22.021], [4.574, 5.316, 22.024], [9.77, 7.027, 17.97], [6.874, 3.735, 17.987], [9.621, 8.818, 19.856], [8.404, 10.569, 21.534], [4.435, 5.296, 19.909], [3.976, 1.845, 19.757], [6.008, 8.818, 23.551], [1.868, 8.761, 19.599], [4.101, 10.082, 17.737], [0.755, 1.822, 23.55], [6.836, 10.556, 18.052], [0.421, 8.862, 18.175], [1.479, 0.399, 18.314], [3.201, 5.318, 23.493], [8.448, 1.814, 23.494], [1.224, 3.44, 15.489], [10.233, 2.548, 11.907], [8.486, 10.292, 15.294], [7.565, 0.897, 10.653], [5.685, 8.683, 15.996], [4.694, 4.303, 15.436], [3.244, 2.914, 15.002], [8.258, 5.443, 15.694], [0.243, 1.854, 15.949], [5.435, 1.729, 16.774], [2.597, 10.592, 15.487], [6.197, 3.279, 14.633], [1.337, 3.588, 13.479]]}, "run_times": ["melt and quench of 2 cells with the learned potential PET-MAD, 64 runs (157 atoms): 2,213 to 6,063 s each on 4 vCPUs (AMD EPYC, Intel Xeon).", "r²SCAN relaxation, 122 runs (157 atoms): 121 to 1,077 s each on 16 vCPUs (AMD EPYC, Intel Xeon).", "HSE06 single point, 4 runs (157 atoms): 434 to 821 s each on 16 vCPUs (AMD EPYC, Intel Xeon)."]}